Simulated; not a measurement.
{"formula": "SrNiRhCu", "space_group": "R3m", "property": "relaxed structure and formation energy", "method": {"name": "r²SCAN", "program": "dft", "known_error": "On alloys and other crystals with few anions or none in our tests, it missed measured formation enthalpies by 0.05 eV per atom and volumes by 1.5% on average. Its competing phases and elements may have used any of our builds. Put on one zero, their energies agreed within 0.13 meV per atom in nine of ten, but about one magnetic run in fifty ended in another state."}, "notes": ["A learned potential took the relaxation's first steps, and DFT finished it. No distortion of lower symmetry was looked for, except any that an order of spins or orbitals brings, so the crystal may be unstable against one.", "The hull is built from a list of measured and predicted phases of these elements, in the same method. Most of those were relaxed by a learned potential and then loosely by DFT, which in a few left the potential's cell as it was.", "In our tests the cohesive energies of 22 transition metals missed by 0.4 eV per atom on average, and a compound carries its elements' errors in proportion.", "The states at the Fermi level are averaged over about 0.1 eV.", "Our list of phases has no other structure of this formula, so none was compared."], "values": {"formation_energy_eV_per_atom": -0.117, "energy_above_hull_meV_per_atom": 38, "cohesive_energy_eV_per_atom": 4.06, "band_gap_eV": 0.0, "states_at_fermi_level_per_eV_per_atom": 0.59, "unenhanced_sommerfeld_coefficient_mJ_per_K2_per_mol_of_atoms": 1.38, "density_g_per_cm3": 6.61, "volume_Å3_per_atom": 19.64, "magnetic_order": "none", "list_of_orders": [{"order": "parallel spins", "energy_meV_per_magnetic_atom": -1.0}, {"order": "no moments", "energy_meV_per_magnetic_atom": 0}], "dimensions_of_bonding": 3, "is_polar": true, "nearest_neighbours_Å": {"Ni–Rh": 2.42, "Ni–Cu": 2.46, "Sr–Cu": 2.93}, "neighbours": {"Sr": "4 Cu (1 at 2.93 and 3 at 3.30 Å), 4 Rh (1 at 2.94 and 3 at 3.30 Å) and 6 Ni (3 at 3.43 and 3 at 3.66 Å)", "Ni": "3 Rh at 2.42 Å, 3 Cu at 2.46 Å and 6 Sr (3 at 3.43 and 3 at 3.66 Å)", "Rh": "3 Ni at 2.42 Å, 3 Cu at 2.51 Å and 4 Sr (1 at 2.94 and 3 at 3.30 Å)", "Cu": "3 Ni at 2.46 Å, 3 Rh at 2.51 Å and 4 Sr (1 at 2.93 and 3 at 3.30 Å)"}, "lowest_mixture_of_other_formulas": [{"formula": "SrRhCu4", "space_group": "Cmmm", "share_of_atoms": 0.273, "formation_energy_eV_per_atom": -0.145, "structure_is_from": "our own calculations"}, {"formula": "Sr2RhCu", "space_group": "R3m", "share_of_atoms": 0.273, "formation_energy_eV_per_atom": -0.218, "structure_is_from": "OQMD"}, {"formula": "Ni", "share_of_atoms": 0.25}, {"formula": "SrRh2", "space_group": "Fd-3m", "share_of_atoms": 0.204, "formation_energy_eV_per_atom": -0.278, "structure_is_from": "the Materials Project"}], "energy_above_that_mixture_meV_per_atom": 38}, "structure": {"cell": {"a": 4.183, "c": 15.557}, "sites": [["Sr", "3a", 0, 0, 0], ["Ni", "3a", 0, 0, 0.49], ["Rh", "3a", 0, 0, 0.8112], ["Cu", "3a", 0, 0, 0.1884]], "relaxed_in": "r²SCAN", "before_relaxation": {"source": "a calculated one from the Alexandria database", "space_group": "R3m", "cell": {"a": 4.234, "c": 15.617}, "sites": [["Sr", "3a", 0, 0, 0], ["Ni", "3a", 0, 0, 0.4894], ["Rh", "3a", 0, 0, 0.8098], ["Cu", "3a", 0, 0, 0.1898]]}}, "notes_on_the_results": {"notes": ["The formation energy is relative to fcc Sr (ferromagnetic in r²SCAN, unlike the real metal; the moments lower that metal by about 8 meV per Sr atom), ferromagnetic fcc Ni, fcc Rh and fcc Cu.", "This is the lowest state found from six collinear starts. The list's distances and energies, per Ni or Rh atom, are from rougher runs with fewer k-points, on the structure relaxed from parallel spins. With the two compared states relaxed and with the full k-points, the lowest of them loses its moments."]}, "run_times": {"relaxation_and_ground_state": ["The learned potential PET-OMat, first guess at the structure, which DFT may not use (4 atoms): 11 s on 4 vCPUs (AMD EPYC).", "r²SCAN single point, 7 runs: from 6 s (4 atoms, 500 k-points, light settings) to 25 s (8 atoms, 392 k-points, spin-polarised, light settings) on 4 vCPUs (AMD EPYC), summing to 82 s.", "r²SCAN single point, 2 runs (8 atoms, spin-polarised, light settings): 14 s (250 k-points) and 17 s (392 k-points) on 16 vCPUs (AMD EPYC).", "r²SCAN relaxation, 5 runs (4 atoms): from 15 s (675 k-points, spin-polarised, 5 steps) to 42 s (3,125 k-points, spin-polarised, 4 steps) on 16 vCPUs (AMD EPYC), summing to 2.1 min.", "r²SCAN single point with band energies (4 atoms, 675 k-points, bands at 264 k-points): 20 s on 4 vCPUs (AMD EPYC).", "Together these used 50 vCPU-minutes."]}}